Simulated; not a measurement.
{"formula": "Ba2GeTe2Se2", "space_group": "P2_1/m", "property": "band gap", "method": {"name": "HSE06, without phonons or spin–orbit coupling, but for the values that name the coupling", "program": "dft", "known_error": "In our tests on 150 semiconductors to which it gave 1 to 4 eV, HSE06 missed the measured gap by 0.3 eV on average, and was up to about 1 eV too narrow in ionic ones."}, "notes": ["HSE06's band edges were sought on its k-mesh, at points where the ground state's bands lie at or near their edges, and where its own levels pointed to a narrower gap. So a place that symmetry doesn't fix is usually taken from those bands, and is only rough.", "The change that spin–orbit coupling makes to the gap is from HSE06 made self-consistent with it.", "In our tests on 16 gaps under 4 eV, HSE06 with the coupling was 0.2 eV narrower than measured on average, and it can be 1 eV narrower in an ionic crystal.", "Coordinates of k are in the reciprocal axes of the conventional cell."], "values": {"band_gap_eV": 1.55, "gap_type": "indirect, but nearly direct", "valence_top_at": "Γ", "conduction_bottom_at": "near k = (0.39, 0, 0.01)", "least_direct_gap_eV": 1.57, "least_direct_gap_at": "Γ", "band_gap_with_spin_orbit_eV": 1.41, "least_direct_gap_with_spin_orbit_eV": 1.43}, "structure": {"cell": {"a": 7.429, "b": 7.211, "c": 9.296, "beta": 108.36}, "sites": [["Ba", "2e", 0.219, 0.25, 0.0546], ["Ba", "2e", 0.2292, 0.25, 0.5568], ["Ge", "2e", 0.7856, 0.25, 0.1989], ["Te", "2e", 0.6062, 0.25, 0.3955], ["Te", "2e", 0.6144, 0.25, 0.9112], ["Se", "4f", 0.0039, 0.0041, 0.7458]], "relaxed_in": "r²SCAN+rVV10", "starting_structure": "a calculated one from the Materials Project"}, "ground_state": {"method": "r²SCAN+rVV10", "program": "dft", "energy_above_hull_meV_per_atom": 0, "band_gap_eV": 1.11, "band_gap_with_spin_orbit_eV": 1.0, "magnetic_order": "none"}, "run_times": {"this_property": ["HSE06 single point with band energies (14 atoms, 36 k-points, bands at 3 k-points): 37 s on 32 vCPUs (AMD EPYC).", "HSE06 single point with band energies (14 atoms, 12 k-points, bands at 2 k-points): 29 s on 16 vCPUs (AMD EPYC).", "HSE06+SOC single point with band energies (14 atoms, 12 k-points, bands at 2 k-points): 2.1 min on 32 vCPUs (AMD EPYC).", "Together these used 94 vCPU-minutes."]}}